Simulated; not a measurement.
{"formula": "LiSrCeS3", "space_group": "Pnma", "property": "relaxed structure and formation energy", "method": {"name": "r²SCAN", "program": "dft", "known_error": "On compounds other than oxides and halides in our tests, it missed measured formation enthalpies by 0.06 eV per atom and volumes by 1.6% on average. Its competing phases and elements may have used any of our builds. Put on one zero, their energies agreed within 0.13 meV per atom in nine of ten, but about one magnetic run in fifty ended in another state."}, "notes": ["A learned potential took the relaxation's first steps, and DFT finished it. No distortion of lower symmetry was looked for, except any that an order of spins or orbitals brings, so the crystal may be unstable against one.", "The hull is built from a list of measured and predicted phases of these elements, in the same method. Most of those were relaxed by a learned potential and then loosely by DFT, which in a few left the potential's cell as it was.", "A label such as S1 counts that element's sites, in the structure's order.", "Our list of phases has no other structure of this formula, so none was compared.", "r²SCAN leaves the 4f electron of trivalent Ce at the Fermi level, which can make an insulator a metal. A partly filled 4f shell has several states in r²SCAN, and a calculation can end in one that is up to 0.1 eV per atom above the lowest.", "Its gap is called direct or indirect in the zone of the magnetic cell, which is twice as large as the crystal's primitive cell and folds its bands.", "r²SCAN can choose the wrong magnetic order, or give one to a crystal that really has none.", "The moment on Ce is the spin alone, without the orbital moment, which opposes the spin and is usually larger."], "caution": "Some of these results are doubtful; see the notes after them.", "structure": {"cell": {"a": 11.224, "b": 4.186, "c": 11.498}, "sites": [["Li", "4c", 0.249, 0.25, 0.2114], ["Sr", "4c", 0.3211, 0.25, 0.4936], ["Ce", "4c", 0.4927, 0.25, 0.819], ["S", "4c", 0.0497, 0.25, 0.1448], ["S", "4c", 0.2263, 0.25, 0.8029], ["S", "4c", 0.3853, 0.25, 0.0566]], "relaxed_in": "r²SCAN", "before_relaxation": {"source": "a calculated one from the Open Quantum Materials Database", "space_group": "Pnma", "cell": {"a": 11.262, "b": 4.195, "c": 11.579}, "sites": [["Li", "4c", 0.2492, 0.25, 0.2127], ["Sr", "4c", 0.3227, 0.25, 0.4944], ["Ce", "4c", 0.4898, 0.25, 0.8206], ["S", "4c", 0.0497, 0.25, 0.1441], ["S", "4c", 0.2263, 0.25, 0.8056], ["S", "4c", 0.384, 0.25, 0.0568]]}}, "values": {"formation_energy_eV_per_atom": -2.216, "energy_above_hull_meV_per_atom": 0, "cohesive_energy_eV_per_atom": 4.92, "band_gap_eV": 0.86, "gap_is_direct": true, "least_direct_gap_eV": 0.86, "density_g_per_cm3": 4.07, "volume_Å3_per_atom": 22.51, "magnetic_order": "antiferromagnetic", "kind_of_order_is_decided_in_this_method": false, "net_moment_μB_per_formula_unit": 0.0, "dimensions_of_bonding": 3, "is_polar": false, "nearest_neighbours_Å": {"Li–S": 2.35, "Ce–S": 2.88, "Sr–S": 3.02}, "neighbours": {"Li": "4 S (1 at 2.35 and 3 at 2.36 Å) [LiS₄ tetrahedron, angles 105 to 125°]", "Sr": "7 S (1 at 3.02, 4 at 3.08 and 2 at 3.20 Å) [1 more S at 3.71 Å]", "Ce": "7 S at 2.88 to 3.00 Å", "S1": "1 Li at 2.36 Å, 2 Ce at 2.94 Å and 3 Sr (1 at 3.02 and 2 at 3.08 Å)", "S2": "2 Li at 2.36 Å (125° apart), 2 Ce at 2.97 and 3.00 Å and 2 Sr at 3.08 Å", "S3": "1 Li at 2.35 Å, 3 Ce (2 at 2.88 and 1 at 2.99 Å) and 2 Sr at 3.20 Å"}, "shortest_distances_of_other_pairs_Å": {"Li–Sr": 3.34, "Li–Ce": 3.59}, "lowest_mixture_of_other_formulas": [{"formula": "LiCeS2", "space_group": "Pnma", "share_of_atoms": 0.667, "formation_energy_eV_per_atom": -2.09, "structure_is_by_analogy": true}, {"formula": "SrS", "space_group": "Fm-3m", "share_of_atoms": 0.333, "formation_energy_eV_per_atom": -2.464, "structure_is_from": "the Materials Project"}], "energy_above_that_mixture_meV_per_atom": -1}, "notes_on_the_results": {"notes": ["The lowest orders that were compared lie within 1 meV per magnetic atom of each other, so in this method the crystal would order only below about 10 K, if at all, unless other pairs of spins couple more strongly.", "Through its 4 S, Li shares edges with 3 Sr and 4 Ce, and corners with 2 Li (Li–S–Li 125°), 3 Sr and 1 Ce. Through its 7 S, Sr shares faces with 2 Sr, edges with 3 Li, 2 Sr and 6 Ce, and corners with 3 Li and 4 Ce. Through its 7 S, Ce shares edges with 4 Li, 6 Sr and 4 Ce, and corners with 1 Li, 4 Sr and 2 Ce.", "The formation energy is relative to bcc Li, fcc Sr (ferromagnetic in r²SCAN, unlike the real metal; the moments lower that metal by about 8 meV per Sr atom), fcc Ce and orthorhombic S₈.", "The magnetic order is undecided, since the states that were compared may fill their orbitals differently.", "Beside the open 4f shell of trivalent Ce, the gap in r²SCAN usually opens at the 4f levels, and one of this size was typically a third of HSE06's in our tests."]}, "run_times": {"relaxation_and_ground_state": ["The learned potential PET-MAD, first guess at the structure, which DFT may not use (24 atoms): 15 s on 4 vCPUs (Intel Xeon).", "r²SCAN single point, 4 runs (24 atoms, spin-polarised): from 2.2 min to 6.6 min (both of those: 24 k-points, light settings) on 4 vCPUs (AMD EPYC), summing to 18 min.", "r²SCAN single point, 12 runs (spin-polarised): from 92 s (48 atoms, 12 k-points, light settings) to 6.2 min (24 atoms, 96 k-points) on 16 vCPUs, summing to 39 min.", "r²SCAN relaxation, 2 runs (24 atoms, spin-polarised): 5.3 min (84 k-points, 2 steps) and 10 min (40 k-points, 9 steps) on 16 vCPUs (AMD EPYC).", "r²SCAN relaxation (24 atoms, 96 k-points, spin-polarised, 2 steps): 6.7 min on 32 vCPUs (AMD EPYC).", "r²SCAN single point (24 atoms, 24 k-points, light settings): 15 s on 4 vCPUs (AMD EPYC).", "r²SCAN single point, 3 runs (spin-polarised): from 31 s (48 atoms, 3×3×3 k-mesh, light settings) to 1.7 min (48 atoms, 48 k-points) on 16 vCPUs (AMD EPYC), summing to 3.7 min.", "r²SCAN relaxation, with its SCF unconverged, 2 runs (24 atoms, spin-polarised): 3.0 min (84 k-points) and 5.1 min (96 k-points) on 16 vCPUs (AMD EPYC).", "r²SCAN relaxation (48 atoms, 48 k-points, spin-polarised, 5 steps): 1.9 min on 16 vCPUs (AMD EPYC).", "r²SCAN single point with band energies, 2 runs (48 atoms, 48 k-points, spin-polarised): 1.9 min (bands at 30 k-points) and 3.5 min (bands at 106 k-points) on 16 vCPUs (AMD EPYC).", "Together these used 25 vCPU-hours."]}}